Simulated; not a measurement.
{"formula": "TlNpSnCl6", "space_group": "P-31c", "property": "electric field gradients and quadrupole couplings", "method": {"name": "r²SCAN+U (U = 1 eV on Np)", "program": "dft", "known_error": "In our tests on 74 crystals, none a known magnet or with a U, 83 quadrupole couplings lay typically 10% from the measured ones, but small ones can be far off, and in four salts with nearly degenerate d orbitals Fe's Mössbauer splittings were mostly 1.6 to 3 times too large."}, "notes": ["The gradients are for atoms at rest. Vzz is the tensor's principal value of largest size. A coupling is the size of eQVzz/h, for the isotope's tabulated quadrupole moment Q (Stone, IAEA, INDC(NDS)-0833, 2021).", "Spin–orbit coupling is left out, which can move the gradients at and beside Tl, Np and Sn. In our tests it moved some heavy elements' by next to nothing, and Bi's in Bi₂Se₃ by over half.", "We haven't compared a gradient at Tl with measurement, so the known error doesn't cover it.", "The gradients are those of the magnetic state, whose order, uneven filling of the orbitals or slight distortion can give a site a gradient or an asymmetry that the structure's symmetry forbids. Where it makes a site's atoms differ, the largest is given. An NQR line leaves out the hyperfine field of that order, which would split it.", "The remaining notes are on the crystal's structure and ground state.", "The ground state's moments on neptunium are the spins alone, without the orbital moments that spin–orbit coupling brings. The real moments on neptunium, and their order, may be quite different, or they may vanish.", "With spin–orbit coupling a gap in r²SCAN+U is usually too narrow, so it needn't be nearer the real one than the gap without.", "r²SCAN+U can choose the wrong magnetic order, or give one to a crystal that really has none."], "caution": "The crystal's structure or ground state is in some doubt; see the notes after the results.", "values": {"sites": {"Tl": {"Vzz_1e21_V_per_m2": 1.25, "asymmetry": 0.0}, "Np": {"Vzz_1e21_V_per_m2": null}, "Sn": {"Vzz_1e21_V_per_m2": 2.11, "asymmetry": 0.0}, "Cl": {"Vzz_1e21_V_per_m2": -4.89, "asymmetry": 0.65, "Vzz_axis": "at 84° to its shortest bond (to Np)", "isotope": "35Cl", "quadrupole_coupling_size_MHz": 9.67, "highest_NQR_line_MHz": 5.16}}}, "structure": {"cell": {"a": 7.424, "c": 13.048}, "sites": [["Tl", "2b", 0, 0, 0], ["Np", "2c", "1/3", "2/3", 0.25], ["Sn", "2d", "2/3", "1/3", 0.25], ["Cl", "12i", 0.0077, 0.368, 0.1348]], "relaxed_in": "r²SCAN+U (U = 1 eV on Np)", "starting_structure": "a calculated one from the Alexandria database"}, "ground_state": {"method": "r²SCAN+U", "program": "dft", "energy_above_hull_meV_per_atom": 69, "magnetic_order": "ferromagnetic", "kind_of_order_is_decided_in_this_method": false}, "notes_on_the_results": {"notes": ["In 10²¹ V/m², Vzz comes out as +14.9 (asymmetry 0.00) at Np. That isn't given as a value, since the f shell may be partly filled, and this calculation can't be relied on for which of its orbitals are filled.", "By Löwdin's projections, Cl's p orbital along the axis of Vzz holds 1.89 electrons, and the two across it 1.77 each on average. These counts move charge from anions to cations, so they compare only between sites with like neighbours, and to about 0.03 electron. In our tests an imbalance of under 0.2 electron followed the gradient poorly.", "The remaining notes are on the crystal's structure and ground state.", "The magnetic order is undecided, since the lowest states are too close to rank with confidence. The spins lie 7.4 Å or more apart and hardly couple, so they would be paramagnetic at all but the lowest temperatures.", "The electrons with a U may settle in several states, and this is the lowest that a search found in this cell."]}, "run_times": {"this_property": ["r²SCAN+U single point with electric field gradients (18 atoms, 75 k-points, spin-polarised): 39 s on 16 vCPUs (Intel Xeon).", "r²SCAN+U single point (18 atoms, 75 k-points, spin-polarised): 37 s on 16 vCPUs (Intel Xeon).", "Together these used 20 vCPU-minutes."]}}